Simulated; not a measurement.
{"formula": "FeAl2O4", "space_group": "Fd-3m", "property": "relaxed structure and ground state", "method": {"name": "optB88-vdW", "program": "VASP 6.6.1", "in_general": "The crystal is relaxed with density functional theory in VASP, a plane-wave PAW code, using optB88-vdW, a nonlocal van der Waals functional, with spin. DFT starts from a learned potential's guess (PET-MAD or PET-OMat) where that lies near the starting structure, and from the starting structure too where the guess goes far. A few collinear magnetic orders are tried wherever a moment survives, and the relaxation keeps the starting symmetry unless such an order lowers it. All this is at 0 K, for perfectly ordered crystals, without zero-point energy, spin–orbit coupling or a Hubbard U. VASP gives the energies, forces and stresses, and our own optimiser moves the atoms and the cell, with the stress corrected for the finite cutoff.", "caveats": ["This functional's exchange is a GGA's, which makes a magnetic insulator's gap far too narrow, or closes it. In our test rev-vdW-DF2 gave NiCl₂ 1.0 eV, where HSE06 gave 4.2.", "The ground state's runs didn't search the filling of the open d or f shell, so a state of lower energy, perhaps with a gap, may have been missed."]}, "notes": ["This functional's exchange is a GGA's, which makes a magnetic insulator's gap far too narrow, or closes it. In our test rev-vdW-DF2 gave NiCl₂ 1.0 eV, where HSE06 gave 4.2."], "structure": {"origin_choice": 2, "cell": {"a": 8.185}, "sites": [["Fe", "8a", 0.125, 0.125, 0.125], ["Al", "16d", 0.5, 0.5, 0.5], ["O", "32e", 0.265, 0.265, 0.265]], "relaxed_in": "optB88-vdW", "starting_structure": "a calculated one from the Materials Project", "before_relaxation": {"space_group": "Fd-3m", "origin_choice": 2, "cell": {"a": 8.127}, "sites": [["Fe", "8a", 0.125, 0.125, 0.125], ["Al", "16d", 0.5, 0.5, 0.5], ["O", "32e", 0.2652, 0.2652, 0.2652]]}}, "values": {"volume_Å3_per_atom": 9.79, "density_g_per_cm3": 4.21, "formation_energy_eV_per_atom": -2.685, "band_gap_eV": 0.0, "magnetic_order": "antiferromagnetic", "net_spin_moment_μB_per_formula_unit": 0.0, "largest_atomic_spin_moment_μB": 3.15}, "notes_on_the_results": {"notes": ["Relaxed FeAl₂O₄: space group Fd-3m, 14 atoms in the primitive cell, 9.79 Å³ per atom, 4.21 g/cm³", "Neighbours: Fe has 4 O at 1.98 Å [FeO₄ tetrahedron]. Al has 6 O at 1.93 Å [AlO₆ octahedron, angles 82 to 98°]. O has 3 Al at 1.93 Å and 1 Fe at 1.98 Å. The shortest Al–Al distance is 2.89 Å, Fe–Al 3.39 Å and Fe–Fe 3.54 Å.", "Formation energy: −2.685 eV per atom, from ferromagnetic bcc Fe (space group Im-3m), fcc Al (space group Fm-3m) and O₂ molecules.", "Magnetism: antiferromagnetic, with no net moment. Spins are opposed in all of the Fe–Fe pairs at 3.54 Å. The spins form alternating (100) layers, 2.0 Å apart. The moments within atomic spheres, whose radii are about 0.4 of each atom's shortest bond and so grow with it, are Fe ±3.15, O ±0.07 μB.", "This is the lowest state found from 14 collinear starts. On the structure relaxed from parallel spins, rougher runs with fewer k-points give the states these energies in meV per Fe, by the share of Fe–Fe pairs that are opposed: this order (all at 3.54 Å), −33; 3/4 at 3.54 Å, −18.2; half at 3.54 Å, −1.5; parallel, 0. With the full k-points, and relaxed only where that promised a gain, this state lies 33 meV per Fe below parallel spins. Relaxing this order promised next to no gain, so its structure is the one to which the parallel start relaxed. The list leaves out further states, from +0.1 up.", "The Fe ions lie on a symmetry axis with their d level partly filled. Uniform strains that split it led to no clearly lower state, but no run started from a Jahn–Teller distortion that alternates from ion to ion. So optB88-vdW could have missed a gap that needs such a distortion, or an order of the orbitals or charges.", "Band gap (optB88-vdW): none, so it is a metal. The density of states at the Fermi level, averaged over about 0.1 eV, is 1.19 per eV per atom."]}, "run_times": {"this_calculation": ["VASP, optB88-vdW single point, 21 runs (14 atoms): from 34 s (5×5×5 k-mesh, light settings) to 2.5 min (7×7×7 k-mesh, spin-polarised) on 16 vCPUs, summing to 23 min.", "VASP, optB88-vdW single point, 3 runs (28 atoms, 64 k-points, spin-polarised, light settings): 75 s to 6.3 min each on 32 vCPUs, summing to 9.0 min.", "The learned potential PET-OMat, finite-difference Hessian to precondition DFT's relaxation (14 atoms): 14 s on 4 vCPUs (Intel Xeon).", "VASP, optB88-vdW relaxation (14 atoms, 5×5×5 k-mesh, spin-polarised, 3 steps): 2.6 min on 16 vCPUs (AMD EPYC).", "VASP, optB88-vdW single point with band energies (14 atoms, 7×7×7 k-mesh, bands at 47 k-points, spin-polarised): 4.0 min on 16 vCPUs (AMD EPYC).", "Together these used 13 vCPU-hours."]}}